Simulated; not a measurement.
{"formula": "C10H8CoN6O4S2", "space_group": "P-1", "property": "effective masses", "method": {"name": "r²SCAN+rVV10 without spin–orbit coupling or phonons, as the bare bands' conductivity masses, averaged over each edge's carriers at 300 K", "program": "The DFT code and BoltzTraP2 26.3.1", "known_error": "We have no test on magnets, whose masses depend strongly on the functional."}, "notes": ["A carrier's mass is the harmonic mean over directions.", "The distance to the next band is the least at one k-point, among the states within 0.1 eV of the edge.", "The moments are held in their order, which a real crystal may have lost at 300 K. Another order, even of nearly the same energy, can halve or double a heavy mass.", "Values are capped at 50 mₑ. A heavier mass is only rough, and the interpolation's noise can make it far too light.", "The remaining notes are on the crystal's structure and ground state.", "Without a U, the gap in r²SCAN+rVV10 of a compound with moments on an open d shell can be several times too narrow.", "r²SCAN+rVV10 can choose the wrong magnetic order, or give one to a crystal that really has none."], "caution": "Some of these results are doubtful; see the notes after them.", "values": {"electron_mass_mₑ": 2.2, "electron_masses_by_direction_mₑ": {"at 8° from [1−1−1]": 1.4, "at 23° from [11−1]": 2.0, "at 16° from a": 6.7}, "electron_mass_within_layers_mₑ": 2.0, "electron_density_of_states_mass_mₑ": 2.1, "effective_density_of_conduction_states_at_300_K_per_cm3": 7.9e+19, "distance_to_the_next_conduction_band_of_its_spin_eV": 0.04, "hole_mass_mₑ": 2.2, "hole_masses_by_direction_mₑ": {"along [11−1]": 0.77, "at 7° from [101]": 17, "at 13° from [1−1−1]": "over 50"}, "hole_mass_within_layers_mₑ": 7.2, "hole_density_of_states_mass_mₑ": 4.8, "effective_density_of_valence_states_at_300_K_per_cm3": 2.6e+20, "distance_to_the_next_valence_band_of_its_spin_eV": 0.19}, "structure": {"cell": {"a": 6.831, "b": 6.985, "c": 7.998, "alpha": 83.85, "beta": 65.76, "gamma": 75.52}, "sites": [["Co", "1a", 0, 0, 0], ["C", "2i", 0.1689, 0.2953, 0.6756], ["C", "2i", 0.1898, 0.9072, 0.5187], ["C", "2i", 0.1962, 1.0053, 0.3597], ["C", "2i", 0.3402, 0.5448, 0.9332], ["C", "2i", 0.4261, 0.3526, 0.9655], ["O", "2i", 0.0121, 0.181, 0.1867], ["O", "2i", 0.3375, 0.8769, 0.9367], ["N", "2i", 0.0064, 0.0957, 0.3411], ["N", "2i", 0.0874, 0.2102, 0.8132], ["N", "2i", 0.4145, 0.6924, 0.9681], ["H", "2i", 0.2159, 0.5877, 0.8771], ["H", "2i", 0.3361, 0.8318, 0.5414], ["H", "2i", 0.3479, 0.0172, 0.2449], ["H", "2i", 0.3681, 0.2308, 0.9436], ["S", "2i", 0.2848, 0.4081, 0.4873]], "relaxed_in": "r²SCAN+rVV10", "starting_structure": "a measured one from the Crystallography Open Database"}, "ground_state": {"method": "r²SCAN+rVV10", "program": "dft", "energy_above_hull_meV_per_atom": 480, "magnetic_order": "antiferromagnetic"}, "notes_on_the_results": {"notes": ["Holes: 0.77 mₑ along [11−1], 16.8 at 7° from [101] and 120 at 13° from [1−1−1], with a harmonic mean of 2.19. Within the layers the mass runs from 3.74 mₑ at 17° from c to 110 at 19° from [1−1−1], with a harmonic mean of 7.22, or 6.95 with the heavier counted as 50. Their density-of-states mass, with all bands and valleys, is 4.78 mₑ. At the edge's own wavevector, the next band of its spin lies 0.36 eV lower. Among the states within 0.1 eV of the edge, that vertical distance falls to about 0.19 eV.", "The gap of these bands, 0.94 eV, is well under HSE06's, 1.91, but HSE06 can overstate the gaps of such compounds, so either may be the nearer.", "The magnetic cell is twice as large as the crystal's primitive cell. That folds the bands, so the next band can be the same one, brought from another wavevector."]}, "run_times": {"this_property": ["r²SCAN+rVV10 single point with band energies, 5 runs (62 atoms, 72 k-points, spin-polarised): from 88 s (bands at 43 k-points) to 3.6 min (bands at 320 k-points) on 16 vCPUs (AMD EPYC), summing to 14 min.", "BoltzTraP2, band interpolation and Boltzmann transport (62 atoms, 14 bands, 558 irreducible k-points): 8 s on 4 vCPUs (AMD EPYC).", "Together these used 3.7 vCPU-hours."]}}